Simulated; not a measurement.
{"material": "amorphous SiO₂/largely crystalline HfO₂ with an oxide layer of 75% Li and 25% Sr", "family": "dipole layers between amorphous silica and largely crystalline hafnia", "design": {"dopant": "Sr", "codopant": "Li", "share": 75}, "added_cations_1e14_per_cm2": {"Li": 5.44, "Sr": 1.81}, "method": "Learned potentials made this structure. NEP89 quenched the two films, and PET-MAD relaxed them, and then, with every mass set to 25 u, melted the middle of the stack at 5000 K, held it at 3200 K for 4.5 ps, cooled it to 1400 K in 9 ps and then to 100 K, and relaxed it. r²SCAN at 500 eV (PAW, Γ point, dipole correction) then relaxed it for up to 12 steps, towards 0.12 eV/Å. Atoms tagged 0 stayed where the potentials put them, and those tagged 2 moved as one body. The undoped stacks' and crystalline oxides' values were calculated beforehand in the DFT code, with the same PAW files. A threshold shift is the vacuum step of a blank, which is the same stack with a layer of HfO₂, less this stack's.", "check_against_measurements": "This method missed its check: for six elements, differences between mean shifts were 0.32 V off, where 0.25 was allowed and predicting no change gives 0.44. That supports a large change's direction, and not its size. The other quantities are unchecked. No measured shift was compared for Li. Measured with Sr alone, in other stacks: the most negative of five caps of unknown dose (Kirsch et al., Applied Physics Letters, 2008), whose shifts were 0.25 to 0.6 V in size (Sivasubramani et al., VLSI Symposium 2007).", "limits": "There is no silicon channel, gate metal or fixed charge, and the layer was put at the interface by hand. The potentials have no explicit long-range electrostatics. PET-MAD's energies favour large dipoles more than r²SCAN's do, so it probably exaggerates differences between layers. The slab's free faces can set its gap. The melt's height is fixed by an assumed volume for each oxide, which the added thickness mostly repeats.", "note": "This is one small glass. Its step scatters from glass to glass by 0.6 to 1.2 V, depending on the layer, so only the mean of many is a prediction. A state's shares are as the DFT code divides it among the atoms, and another division would give other shares.", "zero_of_the_shifts": "The blank only adds HfO₂ to HfO₂, which should shift nothing, yet its vacuum step lies 0.26 ± 0.05 V from that of the stack with no layer, for an unknown cause. So the zero of these shifts is unsure by about that much, and those from the blank were mostly more negative than the measured ones.", "threshold_shift_of_all_cells_V": {"mean": -1.035, "standard_error": 0.076, "cells": 128, "mean_from_the_stack_with_no_layer": -0.77}, "r2SCAN": {"vacuum_step_hafnia_less_silica_eV": 0.316, "slab_gap_eV": 3.708, "highest_filled_state_shares": {"O": 0.95, "Si": 0.0, "Hf": 0.04, "Sr": 0.0, "Li": 0.0}, "lowest_empty_state_shares": {"O": 0.68, "Si": 0.23, "Hf": 0.01, "Sr": 0.01, "Li": 0.07}, "threshold_shift_V": -1.698, "largest_force_left_eV_per_angstrom": 0.116, "dopants": {"Li": {"effective_coordination_number": 2.52, "oxygen_bond_angstrom": 1.917, "share_of_its_oxygens_on_Si": 0.5, "share_of_its_oxygens_on_Hf": 0.57}, "Sr": {"effective_coordination_number": 4.72, "oxygen_bond_angstrom": 2.489, "share_of_its_oxygens_on_Si": 0.4, "share_of_its_oxygens_on_Hf": 0.7}}, "Si_O_Si_bridges": 44, "oxygens_on_one_Si": 8, "O_O_bonds": 0}, "structure_from_the_learned_potentials": {"cell_angstrom": [10.5, 10.5, 28.0], "elements": "O O O O O O O O Si O Si O O O Si O Si O O Si O Si O O Si Si Si O O O Si O O O Si O Si O O O Si O O O O O O O O Si Si Si Si O Si O O O O Si O O Si O Si O Si O O O Si Si Hf O O Hf Hf O O O O Hf O O O O O Hf O Hf O O O O Hf O O Hf O Hf O Hf O O O O O O Hf O O O O Hf Hf Hf O Hf O O Hf O O O Hf O Hf O O O Hf Hf O O Hf O Hf O O O Hf O Hf O O Sr O Li Li Li Li O Li O Li Sr O", "tags": "0010101011011011001010000001111001010101011010001010001011110011101010112121222212122121111211212112121222112222121121221121221221221121111212111111111111111", "positions_angstrom": [[5.346, 7.885, 5.57], [6.791, 5.822, 5.97], [8.492, 10.304, 10.4], [0.037, 2.566, 6.786], [5.448, 6.164, 11.5], [3.437, 4.273, 8.204], [9.785, 5.676, 13.949], [1.665, 0.792, 5.817], [4.393, 7.455, 11.593], [5.959, 0.548, 10.115], [1.586, 2.216, 6.58], [7.116, 5.013, 9.731], [1.362, 9.084, 11.082], [2.336, 8.826, 7.316], [7.117, 10.237, 9.419], [1.559, 3.381, 9.89], [7.77, 0.373, 6.418], [4.191, 5.452, 5.946], [8.132, 5.784, 11.945], [1.474, 7.513, 7.792], [6.745, 2.994, 14.202], [8.383, 5.905, 6.24], [7.542, 0.557, 8.014], [5.347, 9.317, 7.766], [9.937, 8.491, 6.03], [5.214, 8.133, 8.881], [2.143, 9.734, 5.955], [10.481, 4.162, 12.019], [4.897, 8.587, 12.537], [4.159, 8.037, 10.052], [1.29, 10.268, 12.19], [5.153, 6.782, 7.965], [8.458, 3.424, 8.105], [3.066, 2.986, 13.191], [2.932, 2.97, 9.02], [2.622, 0.702, 11.954], [5.375, 6.476, 6.368], [8.964, 8.918, 13.698], [8.534, 5.994, 7.865], [2.802, 6.919, 11.837], [9.028, 3.075, 6.607], [9.879, 10.259, 15.668], [9.906, 4.855, 9.746], [8.937, 9.77, 6.119], [0.179, 6.787, 11.689], [9.098, 7.178, 5.493], [3.725, 9.862, 5.514], [1.899, 6.135, 7.013], [10.417, 0.614, 12.034], [8.52, 4.809, 8.975], [9.062, 1.068, 11.273], [2.922, 4.879, 6.774], [5.168, 9.394, 6.137], [10.449, 7.977, 7.484], [10.303, 9.156, 14.536], [0.84, 8.941, 5.251], [6.722, 8.591, 9.526], [9.598, 2.311, 10.361], [1.169, 9.535, 13.629], [0.095, 3.586, 10.502], [6.382, 10.398, 5.704], [2.355, 1.893, 7.966], [1.483, 7.472, 10.964], [3.833, 2.523, 10.35], [6.552, 2.442, 12.766], [8.192, 1.866, 5.91], [3.589, 2.029, 12.015], [2.261, 3.598, 5.982], [1.585, 7.155, 9.379], [8.988, 4.465, 5.755], [9.734, 5.605, 12.389], [6.74, 5.213, 11.29], [4.012, 2.407, 22.324], [6.946, 9.197, 16.936], [2.723, 4.16, 22.694], [5.507, 7.671, 17.428], [1.346, 4.159, 21.224], [0.224, 9.409, 20.928], [8.004, 5.902, 20.734], [7.999, 9.404, 20.733], [4.466, 5.933, 17.065], [4.009, 9.407, 22.325], [6.963, 2.666, 17.088], [5.477, 5.908, 20.927], [5.163, 7.657, 22.746], [1.749, 2.471, 17.299], [2.75, 9.407, 20.742], [3.079, 5.918, 18.662], [9.727, 5.781, 17.04], [5.614, 4.186, 17.439], [7.854, 1.551, 12.256], [7.968, 7.656, 22.686], [9.366, 0.457, 18.346], [4.186, 7.681, 18.979], [1.346, 7.66, 21.226], [6.831, 7.614, 19.063], [2.718, 0.657, 22.696], [3.01, 9.425, 18.578], [4.091, 8.959, 16.814], [4.014, 5.907, 22.322], [1.636, 7.582, 19.082], [6.598, 4.159, 21.219], [4.149, 0.64, 18.499], [10.409, 7.66, 22.749], [5.165, 4.158, 22.747], [2.72, 7.66, 22.698], [1.963, 0.867, 15.434], [1.635, 4.277, 19.11], [9.257, 9.407, 22.317], [2.754, 5.911, 20.741], [0.227, 2.41, 20.928], [5.473, 9.409, 20.929], [9.319, 7.832, 18.477], [9.259, 2.408, 22.318], [2.644, 2.653, 15.266], [0.514, 0.771, 17.099], [5.16, 0.658, 22.749], [3.145, 2.316, 18.699], [7.967, 0.66, 22.682], [10.407, 0.658, 22.746], [0.46, 7.515, 17.36], [6.928, 0.675, 19.097], [7.97, 4.161, 22.695], [6.843, 4.245, 19.111], [6.59, 0.659, 21.217], [8.001, 2.416, 20.734], [8.025, 9.455, 18.62], [0.23, 5.91, 20.933], [10.412, 4.157, 22.748], [1.628, 0.68, 19.065], [1.344, 0.659, 21.224], [9.259, 5.906, 22.32], [9.745, 2.532, 16.927], [9.363, 4.109, 18.845], [6.593, 7.659, 21.216], [5.135, 1.582, 12.438], [0.473, 4.171, 17.453], [1.771, 5.956, 17.075], [1.443, 9.38, 17.245], [2.752, 2.405, 20.742], [8.261, 5.868, 18.57], [5.474, 2.409, 20.929], [8.278, 2.342, 18.531], [4.191, 4.104, 18.903], [6.978, 5.777, 16.986], [1.637, 6.039, 14.372], [4.178, 2.942, 16.541], [2.715, 9.643, 15.602], [5.771, 2.347, 10.099], [5.768, 0.691, 17.533], [8.272, 8.553, 12.092], [6.375, 3.67, 11.664], [7.979, 9.671, 15.319], [0.417, 7.865, 15.341], [5.233, 10.215, 11.688], [8.485, 4.11, 15.304], [1.184, 3.966, 15.383]]}, "structure_after_r2SCAN": {"cell_angstrom": [10.5, 10.5, 28.0], "elements": "O O O O O O O O Si O Si O O O Si O Si O O Si O Si O O Si Si Si O O O Si O O O Si O Si O O O Si O O O O O O O O Si Si Si Si O Si O O O O Si O O Si O Si O Si O O O Si Si Hf O O Hf Hf O O O O Hf O O O O O Hf O Hf O O O O Hf O O Hf O Hf O Hf O O O O O O Hf O O O O Hf Hf Hf O Hf O O Hf O O O Hf O Hf O O O Hf Hf O O Hf O Hf O O O Hf O Hf O O Sr O Li Li Li Li O Li O Li Sr O", "tags": "0010101011011011001010000001111001010101011010001010001011110011101010112121222212122121111211212112121222112222121121221121221221221121111212111111111111111", "positions_angstrom": [[5.346, 7.885, 5.57], [6.791, 5.822, 5.97], [8.563, 10.296, 10.358], [0.037, 2.566, 6.786], [5.491, 6.167, 11.527], [3.437, 4.273, 8.204], [9.959, 5.768, 13.928], [1.665, 0.792, 5.817], [4.424, 7.449, 11.604], [6.001, 0.513, 10.134], [1.586, 2.216, 6.58], [7.148, 5.061, 9.752], [1.49, 9.118, 11.036], [2.336, 8.826, 7.316], [7.157, 10.213, 9.427], [1.589, 3.382, 9.905], [7.77, 0.373, 6.418], [4.191, 5.452, 5.946], [8.197, 5.815, 11.971], [1.474, 7.513, 7.792], [6.979, 3.05, 14.168], [8.383, 5.905, 6.24], [7.542, 0.557, 8.014], [5.347, 9.317, 7.766], [9.937, 8.491, 6.03], [5.214, 8.133, 8.881], [2.143, 9.734, 5.955], [10.493, 4.19, 11.99], [4.903, 8.582, 12.558], [4.187, 8.037, 10.065], [1.44, 10.335, 12.118], [5.153, 6.782, 7.965], [8.458, 3.424, 8.105], [3.267, 3.111, 13.097], [2.932, 2.97, 9.02], [2.757, 0.777, 11.859], [5.375, 6.476, 6.368], [9.236, 9.067, 13.755], [8.534, 5.994, 7.865], [2.833, 6.909, 11.812], [9.028, 3.075, 6.607], [10.273, 10.433, 15.663], [9.938, 4.852, 9.689], [8.937, 9.77, 6.119], [0.202, 6.84, 11.614], [9.098, 7.178, 5.493], [3.725, 9.862, 5.514], [1.899, 6.135, 7.013], [10.542, 0.638, 11.93], [8.52, 4.809, 8.975], [9.153, 1.064, 11.22], [2.922, 4.879, 6.774], [5.168, 9.394, 6.137], [10.449, 7.977, 7.484], [10.608, 9.294, 14.552], [0.84, 8.941, 5.251], [6.742, 8.574, 9.496], [9.634, 2.325, 10.307], [1.412, 9.661, 13.572], [0.115, 3.604, 10.484], [6.382, 10.398, 5.704], [2.355, 1.893, 7.966], [1.537, 7.504, 10.942], [3.918, 2.56, 10.294], [6.696, 2.467, 12.76], [8.192, 1.866, 5.91], [3.732, 2.094, 11.966], [2.261, 3.598, 5.982], [1.621, 7.163, 9.362], [8.988, 4.465, 5.755], [9.813, 5.657, 12.382], [6.803, 5.242, 11.322], [4.557, 2.565, 22.273], [7.412, 9.379, 16.909], [3.268, 4.318, 22.643], [5.989, 7.836, 17.38], [1.891, 4.316, 21.173], [0.769, 9.567, 20.876], [8.549, 6.06, 20.682], [8.543, 9.562, 20.682], [4.96, 6.094, 17.032], [4.554, 9.565, 22.273], [7.434, 2.783, 17.049], [6.022, 6.066, 20.875], [5.708, 7.815, 22.694], [2.224, 2.622, 17.236], [3.295, 9.565, 20.69], [3.572, 6.072, 18.603], [10.211, 5.929, 17.0], [6.09, 4.332, 17.391], [7.955, 1.543, 12.205], [8.513, 7.814, 22.634], [9.878, 0.595, 18.332], [4.695, 7.854, 18.928], [1.89, 7.818, 21.175], [7.342, 7.754, 18.995], [3.262, 0.815, 22.644], [3.518, 9.587, 18.518], [4.57, 9.117, 16.755], [4.559, 6.065, 22.271], [2.155, 7.738, 19.024], [7.142, 4.316, 21.168], [4.652, 0.816, 18.43], [10.954, 7.818, 22.698], [5.71, 4.315, 22.695], [3.265, 7.818, 22.646], [2.407, 1.004, 15.359], [2.152, 4.427, 19.05], [9.802, 9.565, 22.266], [3.299, 6.069, 20.689], [0.772, 2.567, 20.877], [6.018, 9.567, 20.878], [9.819, 7.987, 18.44], [9.804, 2.566, 22.266], [3.05, 2.802, 15.237], [0.991, 0.91, 17.075], [5.705, 0.816, 22.697], [3.632, 2.476, 18.646], [8.512, 0.818, 22.63], [10.952, 0.816, 22.694], [0.943, 7.663, 17.344], [7.444, 0.833, 19.049], [8.515, 4.318, 22.643], [7.351, 4.391, 19.047], [7.135, 0.817, 21.165], [8.546, 2.574, 20.682], [8.524, 9.607, 18.581], [0.774, 6.068, 20.882], [10.956, 4.314, 22.696], [2.143, 0.832, 18.997], [1.889, 0.816, 21.173], [9.804, 6.064, 22.268], [10.213, 2.661, 16.905], [9.862, 4.26, 18.803], [7.138, 7.817, 21.164], [5.269, 1.616, 12.418], [0.936, 4.321, 17.43], [2.248, 6.101, 17.008], [1.928, 9.519, 17.173], [3.297, 2.563, 20.691], [8.744, 6.018, 18.504], [6.019, 2.567, 20.877], [8.764, 2.483, 18.501], [4.693, 4.249, 18.852], [7.473, 5.876, 16.91], [1.829, 6.145, 14.329], [4.632, 3.135, 16.438], [3.168, 9.791, 15.594], [5.854, 2.323, 10.102], [6.296, 0.885, 17.485], [8.54, 8.6, 12.194], [6.476, 3.686, 11.657], [8.347, 9.902, 15.342], [0.731, 8.003, 15.323], [5.272, 10.219, 11.733], [8.871, 4.063, 15.294], [1.55, 4.079, 15.326]]}, "run_times": ["melt and quench of 2 cells with the learned potential PET-MAD, 64 runs (157 atoms): 3,216 to 5,076 s each on 4 vCPUs (AMD EPYC).", "r²SCAN relaxation, 128 runs (157 atoms): 80 to 782 s each on 16 vCPUs (AMD EPYC, Intel Xeon).", "HSE06 single point, 4 runs (157 atoms): 375 to 654 s each on 16 vCPUs (AMD EPYC)."]}